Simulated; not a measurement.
{"step": "MoCp(CO)2(NO)* → Mo(CO)2(NO)* + (Cp)*", "covered_by": "NH*, 16 in the cell, or 9.1 a nm²", "abbreviations": {"Cp": "cyclopentadienyl, C5H5"}, "face": "Mo(110)", "about": "Part of a network of reactions for the thermal atomic layer deposition of Mo on itself. The slab was cut from the crystal at rev-vdW-DF2's lattice (a = 3.149 Å), and is 6.7 Å thick, with its lowest 50% of atoms held. In rev-vdW-DF2's tests of this slab with Cl, CO and an adatom, a finer k-mesh than the energies' moved an energy of adsorption by up to 0.03 eV (1.5%), a wider cell (where the site was the same) by 0.02 eV (0.8%), and more held layers by 0.02 eV (0.9%), where the percentages are of those energies' mean size. ", "method": "Plane-wave PAW DFT in our DFT code. rev-vdW-DF2 made the structures and vibrations, from starts that learned potentials proposed, and r²SCAN+rVV10, optB88-vdW and RPBE are single points on those structures. optB88-vdW is close kin to rev-vdW-DF2, so their agreement shows little. RPBE has no dispersion, so it binds large fragments too weakly, to the slab and to each other. A star marks what is adsorbed. Energies are electronic, with no zero-point energy unless they say so. PET-MAD ran with D3 dispersion. The slab is Mo100, with its lowest 50 atoms held, in a cell of 1.75 nm² by 25 Å, with a dipole correction. Its k-mesh is 2×2 shifted for structures and 3×3 for energies, which are extrapolated from a Gaussian smearing of 0.2 eV. Each energy had a search for lower electronic states. rev-vdW-DF2's also tested for a magnet, and the other methods have spin only where it found one. In a bond or a structure the slab's atoms are marked (s) and the layer's (l), and z is from the slab's highest atom under the layer alone. Atoms count as bonded within 1.22 times the sum of their covalent radii plus 0.1 Å, and hollows of different stacking aren't told apart. Wavenumbers are with the slab held still, so by the reduced mass the stretch of a bond to one of its atoms is too low, by up to about half where that atom is much the lighter. The layer is held still too, so the stretch of a heavy atom's bond to one of its light atoms can be several times too low. The layer's copies are spectators, and whatever the equation names is added to them. Every structure has that same count, which stay whole on the slab but are arranged anew, and its energy is taken against the layer alone, as its own search arranged it, which needn't be the lowest way. What is added can squeeze the spectators into the rest of a small cell, which can cost more than on a wide face at this coverage. Only a metal atom that is added, bare or in a complex, may bond to spectators, and not if one of its ligands is their like. Any other bond to one counts as another species, and so as another step. Whether such a layer would form, or last at a process's temperature, isn't tested here. Each reactant and product is at its lowest found, in a cell of its own with the whole layer. But MoCp(CO)2(NO)* was sought by landing the free molecule, so a lower form may lie behind a barrier. A path may pass through such a form, and the values still count from the given one.", "the_layer_alone_in_rev-vdW-DF2": {"copies_by_their_bonds": {"N to 3 Mo": 11, "N to 4 Mo": 5}}, "search": "The learned potential PET-MAD began 64 scans, tried tops in 96 further arrangements of the spectators, and refined the lowest. DFT tried 3 of its lowest paths, and a lower one may exist. Moves between sites, of the spectators too, are taken to be faster than the step.", "known_errors": ["Against 15 barriers of small molecules on Ru, Rh, Ir and NiAl, derived from measurements (three are those of functionals that match molecular beams, one of them RPBE), the mean absolute error was 0.41 eV (46% of the mean size) in rev-vdW-DF2, 0.50 (55%) in r²SCAN+rVV10, 0.35 (39%) in optB88-vdW and 0.16 (18%) in RPBE. On average rev-vdW-DF2 put the 7 from the gas 0.56 eV (77%) too low, the 5 splittings on the surface 0.29 eV (31%) too low and the 3 recombinations 0.28 eV (22%) too high. In rev-vdW-DF2, 29 differences between them of over 0.2 eV (0.87 on average) were 58% off, and 86% had the right sign. So rev-vdW-DF2 missed our pass mark (0.2 eV and 25%, with differences under 50% off and 85% right in sign). RPBE met it. Trends between faces are barely tested. No measured case had a halogen, a precursor or a large ligand, or was on Mo or a silicide.", "In all 26 whole reactions that were checked against tabulated enthalpies (of metal halides, carbonyls and RuO₄), all four methods put the way from the gaseous precursor to the film too far uphill, by a mean 1.6 to 1.9 eV a molecule (47% to 57% of the mean size). Their spread doesn't show this error, and how it's shared among the steps is unknown.", "That check is of clean faces. Among spectators only two values were checked, water's binding among O on Ru and CO's barrier to burning among O on Rh (with 0.44 of a layer, against the measured 0.5), and the mean absolute error was 0.18 eV (20% of the mean size) in rev-vdW-DF2, 0.33 (37%) in r²SCAN+rVV10, 0.18 (21%) in optB88-vdW and 0.27 (30%) in RPBE. These are too few for a pass.", "A lower arrangement may exist. A fragment that is no step's reactant has seldom had such a start.", "Of 161 random states and tops on covered faces, a search twice as long from another seed found one lower by over 0.1 eV for 29 (18%), by 1.12 eV at most, and only a higher one for 25. It found one for 1 of the 2 that had none.", "In 14 random cases with no spin in the narrower cells, VASP's r²SCAN+rVV10 gave the saddles' heights over their two ends within 0.008 eV of this program's on average (1.0% of their mean size), and 0.04 eV at worst."], "outcome": "The top is a saddle that was converged on DFT's forces, with a negative curvature along its mode. DFT relaxations from its two sides gave the structures before and after it. Those could stop at 0.05 eV/Å, so either may be a shelf and no true minimum. It's the highest point of a path of several stages, not all of which DFT followed. An earlier saddle, 0.02 eV lower in rev-vdW-DF2, changes how the reactants are bound, and this top is from a further search that began beyond it.", "top_above_the_reactants_eV": {"covered": {"rev-vdW-DF2": 4.17, "r²SCAN+rVV10": 4.55, "optB88-vdW": 4.0, "RPBE": 4.17, "range": "0.55 eV, 13% of their mean size (0.55 eV without RPBE)"}}, "top_above_the_free_molecule_eV": {"covered": {"r²SCAN+rVV10": -1.38, "optB88-vdW": -1.0, "RPBE": 2.01, "signs": "differ, but only by RPBE's"}}, "entrance": "PET-MAD pressed the molecule through the layer onto the slab and lifted it off in several ways, and DFT relaxed only the highest point of the lowest one or two, with the height of its centre held and springs that keep its bonds from stretching far, which can raise it. A point whose layer then moved by over 0.8 Å is passed over, so the easiest way in may be lower. It lay 2.1 Å from the slab, and at -0.57 eV against the free molecule in rev-vdW-DF2. So no clear barrier over the gas was seen, but the potential may hide one further in.", "rates": {"about": "By transition-state theory, at kT/h over the highest in free energy of the top and the two sides, with no tunnelling, diffusion or count of equivalent paths. Where two fragments meet, a constant is per site, and is to be multiplied by both coverages. The adsorbate's atoms vibrate harmonically on a rigid slab, with imaginary modes and those under 50 cm⁻¹ raised to that, which understates the entropy of what is loosely bound. They leave out the layer's own vibrations and the entropy of its arrangements. The products apart have no energy here, so no rise to them is counted.", "°C": [200, 300, 400], "forward": {"rev-vdW-DF2_zero_point_change_to_the_top_eV": -0.12, "rev-vdW-DF2_prefactor_over_the_top_at_300_°C_per_s": "8.1e+14", "log10_rate_constant_per_s": {"rev-vdW-DF2": [-28.4, -20.7, -15.3], "r²SCAN+rVV10": [-32.5, -24.1, -18.2], "optB88-vdW": [-26.6, -19.3, -14.1], "RPBE": [-28.5, -20.8, -15.4], "range": [5.9, 4.8, 4.1], "range_without_RPBE": [5.9, 4.8, 4.1]}}, "from_the_gas": {"about": "Of an ideal gas that is trapped at every collision, and then either leaves or takes this step, on 15 sites a nm². It assumes a free way to where the path begins, which may be a ready hole in the layer, so the real chance may be orders of magnitude lower.", "collisions_per_site_and_s_at_10_Pa": [5100.0, 4700.0, 4300.0], "log10_chance_per_collision_if_the_way_in_is_free": {"rev-vdW-DF2": [0.0, 0.0, 0.0], "r²SCAN+rVV10": [0.0, 0.0, 0.0], "optB88-vdW": [0.0, 0.0, 0.0], "RPBE": [-26.7, -23.0, -20.4], "range": [26.7, 23.0, 20.4], "range_without_RPBE": [0.0, 0.0, 0.0]}}}, "in_rev-vdW-DF2": {"apart": {"MoCp(CO)2(NO)*": "Mo to 3 Mo; C to 3 Mo (×2); O to 1 Mo; O to 2 Mo (×2); N to 2 Mo"}, "along_the_path": {"before": {"eV_against_the_top_on_the_structures_mesh": -0.46, "parting_Mo1–C8_Å": 2.49, "bonded": "Mo to 3 Mo; C to 1 Mo (×2); C to 3 Mo; H to 1 Mo; N to 3 Mo; O to 1 Mo"}, "top": {"eV_against_the_top_on_the_structures_mesh": 0.0, "parting_Mo1–C8_Å": 3.66, "bonded": "Mo to 3 Mo; C to 2 Mo (×2); H to 1 Mo; N to 2 Mo; O to 1 Mo"}, "after": {"eV_against_the_top_on_the_structures_mesh": -0.56, "parting_Mo1–C8_Å": 4.43, "bonded": "Mo to 4 Mo; C to 3 Mo; H to 1 Mo (×2); C to 2 Mo; N to 3 Mo; O to 1 Mo; Mo to a spectator's N"}}, "at_the_top": {"bonds_to_the_slab_Å": {"Mo1–Mo(s)": [2.62, 2.78, 3.12], "C4–Mo(s)": [2.47, 2.67], "C6–Mo(s)": [2.37, 2.66], "H7–Mo(s)": [2.16], "N16–Mo(s)": [2.08, 2.28], "O17–Mo(s)": [2.07]}, "own_bonds_Å": {"C2–C4": 1.44, "C4–C6": 1.48, "C6–C8": 1.44, "C2–C10": 1.4, "C8–C10": 1.4, "Mo1–C12": 1.96, "C12–O13": 1.18, "Mo1–C14": 1.98, "C14–O15": 1.18, "Mo1–N16": 2.04, "N16–O17": 1.36}, "bader_charge_e": -2.0, "bader_charges_e": {"Mo1": 0.93, "C2": -0.06, "C4": -0.28, "C6": -0.26, "C8": -0.06, "C10": 0.0, "C12": 0.64, "O13": -1.15, "C14": 0.61, "O15": -1.16, "N16": -0.67, "O17": -0.64}, "work_function_eV": {"the_layer_alone": 3.08, "with_it": 3.8}, "wavenumbers_cm-1": "81i 49 58 74 94 102 112 124 135 147 160 163 171 219 244 360 390 397 403 436 474 483 514 537 549 572 693 730 760 794 806 826 865 930 983 1034 1073 1080 1090 1186 1248 1310 1391 1417 1767 1802 2786 2796 3106 3115 3140", "to_the_nearest_spectators_Å": ["O13–H(l) 2.11", "H3–H(l) 2.21", "O15–H(l) 2.35"]}}, "notes": ["On the clean face, the reactants are still whole on both sides of the saddle, so it only changes how they're bound."], "doubts": ["Some of these results are doubtful; see the notes after them."], "notes_on_the_results": {"doubts": ["In rev-vdW-DF2 2 of 4 starts of MoCp(CO)2(NO)* on the clean face didn't stay as they were. The lowest of those became MoCpN(CO)2* + O*, 3.82 eV below the given state, which may be short-lived.", "On PET-MAD 39 of 112 starts of MoCp(CO)2(NO)* on the clean face broke up, so it may split as it lands. Its state is only the lowest that stayed whole."]}, "run_times": ["a search for a fragment's layers with the learned potential PET-MAD (158 atoms): 1,638 s on 16 vCPUs (AMD EPYC).", "anneals by molecular dynamics, and relaxations with a learned potential, and not DFT (132 atoms): 91 s on one shared H100.", "relaxations with a learned potential, and not DFT (132 atoms): 2 s on one shared H100.", "rev-vdW-DF2 relaxation of a slab in our DFT code, 5 runs (132 atoms): 108 to 202 s each on 16 vCPUs (AMD EPYC, Intel Xeon).", "rev-vdW-DF2 single point on a slab in our DFT code, with a search for lower electronic states, 3 runs (132 atoms): 90 to 723 s each on 16 vCPUs (AMD EPYC).", "a search for a fragment's poses with the learned potential PET-MAD (117 atoms): 1,291 s on 16 vCPUs (AMD EPYC).", "a search for a step's saddles with the learned potential PET-MAD, 3 runs (117 to 149 atoms): 3,010 to 8,640 s each on 16 vCPUs (AMD EPYC, Intel Xeon).", "a search for a fragment's poses among spectators with the learned potential PET-MAD (149 atoms): 2,332 s on 16 vCPUs (AMD EPYC).", "rev-vdW-DF2 search for a saddle and its ends in our DFT code, with the learned potential PET-MAD choosing the steps, 2 runs (149 atoms): 3,920 to 13,839 s each on 16 vCPUs (AMD EPYC).", "r²SCAN+rVV10 single point on a slab in our DFT code, with a search for lower electronic states, 2 runs (132 to 149 atoms): 503 to 572 s each on 16 vCPUs (AMD EPYC, Intel Xeon).", "optB88-vdW single point on a slab in our DFT code, with a search for lower electronic states, 2 runs (132 to 149 atoms): 181 to 225 s each on 16 vCPUs (AMD EPYC, Intel Xeon).", "RPBE single point on a slab in our DFT code, with a search for lower electronic states, 2 runs (132 to 149 atoms): 132 to 142 s each on 16 vCPUs (AMD EPYC).", "a run of our DFT code that needed more memory (149 atoms): 360 s on 16 vCPUs (AMD EPYC).", "rev-vdW-DF2 single point on a slab in our DFT code, with a search for lower electronic states (149 atoms): 408 s on 32 vCPUs (Intel Xeon).", "rev-vdW-DF2 force constants of an adsorbate by finite differences in our DFT code, 3 runs (149 atoms): 1,900 to 2,366 s each on 16 vCPUs (AMD EPYC, Intel Xeon)."]}